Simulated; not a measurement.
{"series": "Guests in place of Al at the Σ5 (310)[001] symmetric tilt boundary of RuAl (CsCl type)", "what_changes": "the guest", "about": "These values are gathered from the members' own records, and the series may have further members that aren't given here. A pair of members is compared in the methods that have both. The methods disagree on it if two put it in opposite orders, each by more than any stated margin, and it's otherwise too close to tell if one is within that margin. Signs are counted likewise. A percentage is null where the mean size is within the margin. Agreement between methods doesn't show that they're right.", "quantities": [{"quantity": "segregation energy, in eV: the guest's lowest form at the boundary less its lowest in the bulk, so negative where it's bound", "methods_and_checks": [{"for": ["Mg in place of Al", "Si in place of Al", "P in place of Al", "S in place of Al", "Cl in place of Al", "Ti in place of Al", "Ni in place of Al", "Cu in place of Al", "Zn in place of Al", "Mo in place of Al", "Ru in place of Al", "Ag in place of Al", "Sn in place of Al", "Ta in place of Al", "W in place of Al"], "about": "r²SCAN relaxations, from a learned potential's search, with the other methods as single points on those structures, scaled to their own lattices. They're at 0 K, with one guest in a small periodic cell. A guest is kept to its named sort of site, in the bulk too, though it may prefer another. In our tests on 6 cases in conducting compounds, twice the area moved the lowest segregation energy by 0.03 eV on average (3% of the mean size, and at most 0.05 eV), and the change in the work of separation by 0.02 eV on average (2% of the mean size, and at most 0.03 eV). Harder searches on other potentials found a form over 0.05 eV lower, in the bulk or at the boundary, in 1 of 20 random cases, and on the faces in 1 of 20. The wider cells were of NiAl, RuAl and TiN, the searches were in those, ZrN and TaN, and neither had a silicide or an antisite. Too few measurements could be compared to pass or fail our segregation energies in conducting compounds. Against the only one, a loosely measured free energy in NiAl, r²SCAN bound the guest too strongly, by 438% of the measured size."}, {"for": ["Mn in place of Al", "Co in place of Al"], "about": "r²SCAN relaxations, from a learned potential's search, with the other methods as single points on those structures, scaled to their own lattices. They're at 0 K, with one guest in a small periodic cell. A guest is kept to its named sort of site, in the bulk too, though it may prefer another. In our tests on 6 cases in conducting compounds, twice the area moved the lowest segregation energy by 0.03 eV on average (3% of the mean size, and at most 0.05 eV), and the change in the work of separation by 0.02 eV on average (2% of the mean size, and at most 0.03 eV). Harder searches on other potentials found a form over 0.05 eV lower, in the bulk or at the boundary, in 1 of 20 random cases, and on the faces in 1 of 20. The wider cells were of NiAl, RuAl and TiN, the searches were in those, ZrN and TaN, and neither had a silicide or an antisite. Too few measurements could be compared to pass or fail our segregation energies in conducting compounds. Against the only one, a loosely measured free energy in NiAl, r²SCAN bound the guest too strongly, by 438% of the measured size."}], "members": [{"member": "Mg in place of Al", "r²SCAN": -1.07, "PBEsol": -1.05, "RPBE": -0.98}, {"member": "Si in place of Al", "r²SCAN": -0.28, "PBEsol": -0.27, "RPBE": -0.28}, {"member": "P in place of Al", "r²SCAN": -0.61, "PBEsol": -0.59, "RPBE": -0.59}, {"member": "S in place of Al", "r²SCAN": -0.81, "PBEsol": -0.83, "RPBE": -0.96}, {"member": "Cl in place of Al", "r²SCAN": -1.83, "PBEsol": -1.82, "RPBE": -1.86}, {"member": "Ti in place of Al", "r²SCAN": 0.12, "PBEsol": 0.11, "RPBE": 0.1}, {"member": "Mn in place of Al", "r²SCAN": -0.17, "PBEsol": 0.06, "RPBE": -0.06}, {"member": "Co in place of Al", "r²SCAN": -0.24, "PBEsol": -0.41, "RPBE": -0.44}, {"member": "Ni in place of Al", "r²SCAN": -0.54, "PBEsol": -0.58, "RPBE": -0.62}, {"member": "Cu in place of Al", "r²SCAN": -0.83, "PBEsol": -0.82, "RPBE": -0.87}, {"member": "Zn in place of Al", "r²SCAN": -0.69, "PBEsol": -0.67, "RPBE": -0.7}, {"member": "Mo in place of Al", "r²SCAN": 0.42, "PBEsol": 0.36, "RPBE": 0.35}, {"member": "Ru in place of Al", "r²SCAN": -0.43, "PBEsol": -0.72, "RPBE": -0.65}, {"member": "Ag in place of Al", "r²SCAN": -1.67, "PBEsol": -1.58, "RPBE": -1.62}, {"member": "Sn in place of Al", "r²SCAN": -0.05, "PBEsol": -0.14, "RPBE": -0.13}, {"member": "Ta in place of Al", "r²SCAN": 0.32, "PBEsol": 0.29, "RPBE": 0.28}, {"member": "W in place of Al", "r²SCAN": 0.47, "PBEsol": 0.41, "RPBE": 0.4}], "agreement": {"margin": 0.05, "PBEsol against r²SCAN": {"on_each_member's_sign": {"agree": 15, "disagree": 1, "too_close_to_tell": 1}, "on_each_pair's_order": {"agree": 127, "disagree": 3, "too_close_to_tell": 6}, "mean_difference": -0.0212, "mean_absolute_difference_as_percent_of_the_mean_size": 11.2, "mean_absolute_difference_in_changes_between_members_as_percent_of_their_mean_size": 14.7}, "RPBE against r²SCAN": {"on_each_member's_sign": {"agree": 16, "disagree": 0, "too_close_to_tell": 1}, "on_each_pair's_order": {"agree": 127, "disagree": 2, "too_close_to_tell": 7}, "mean_difference": -0.0435, "mean_absolute_difference_as_percent_of_the_mean_size": 12.1, "mean_absolute_difference_in_changes_between_members_as_percent_of_their_mean_size": 13.5}}}, {"quantity": "change in the ideal work of separation, in eV for each guest, when the boundary is parted into two free faces, with the guest in its lowest form on or just under either face", "methods_and_checks": [{"for": ["Mg in place of Al", "Si in place of Al", "P in place of Al", "S in place of Al", "Cl in place of Al", "Ti in place of Al", "Cu in place of Al", "Zn in place of Al", "Mo in place of Al", "Ru in place of Al", "Ag in place of Al", "Sn in place of Al", "Ta in place of Al", "W in place of Al"], "about": "r²SCAN relaxations, from a learned potential's search, with the other methods as single points on those structures, scaled to their own lattices. They're at 0 K, with one guest in a small periodic cell. A guest is kept to its named sort of site, in the bulk too, though it may prefer another. In our tests on 6 cases in conducting compounds, twice the area moved the lowest segregation energy by 0.03 eV on average (3% of the mean size, and at most 0.05 eV), and the change in the work of separation by 0.02 eV on average (2% of the mean size, and at most 0.03 eV). Harder searches on other potentials found a form over 0.05 eV lower, in the bulk or at the boundary, in 1 of 20 random cases, and on the faces in 1 of 20. The wider cells were of NiAl, RuAl and TiN, the searches were in those, ZrN and TaN, and neither had a silicide or an antisite. Too few measurements could be compared to pass or fail our changes to cohesion in conducting compounds. r²SCAN had the right sign for 0 of 2 guests that mechanical tests find to strengthen NiAl's boundaries, or for 2 of 2 with the guest left where the cut finds it. No other compound was checked."}, {"for": ["Mn in place of Al", "Co in place of Al"], "about": "r²SCAN relaxations, from a learned potential's search, with the other methods as single points on those structures, scaled to their own lattices. They're at 0 K, with one guest in a small periodic cell. A guest is kept to its named sort of site, in the bulk too, though it may prefer another. In our tests on 6 cases in conducting compounds, twice the area moved the lowest segregation energy by 0.03 eV on average (3% of the mean size, and at most 0.05 eV), and the change in the work of separation by 0.02 eV on average (2% of the mean size, and at most 0.03 eV). Harder searches on other potentials found a form over 0.05 eV lower, in the bulk or at the boundary, in 1 of 20 random cases, and on the faces in 1 of 20. The wider cells were of NiAl, RuAl and TiN, the searches were in those, ZrN and TaN, and neither had a silicide or an antisite. Too few measurements could be compared to pass or fail our changes to cohesion in conducting compounds. r²SCAN had the right sign for 0 of 2 guests that mechanical tests find to strengthen NiAl's boundaries, or for 2 of 2 with the guest left where the cut finds it. No other compound was checked."}], "members": [{"member": "Mg in place of Al", "note": "In r²SCAN, PBEsol and RPBE, on the faces, the cell without the guest is magnetic, and the guest can change its moments.", "r²SCAN": -0.43, "PBEsol": -0.36, "RPBE": -0.35}, {"member": "Si in place of Al", "note": "In r²SCAN, PBEsol and RPBE, on the faces, the cell without the guest is magnetic, and the guest can change its moments.", "r²SCAN": 0.12, "PBEsol": 0.19, "RPBE": 0.13}, {"member": "P in place of Al", "note": "In r²SCAN, PBEsol and RPBE, on the faces, the cell without the guest is magnetic, and the guest can change its moments.", "r²SCAN": -0.02, "PBEsol": 0.08, "RPBE": -0.01}, {"member": "S in place of Al", "note": "In r²SCAN, PBEsol and RPBE, on the faces, the cell without the guest is magnetic, and the guest can change its moments.", "r²SCAN": -1.03, "PBEsol": -0.86, "RPBE": -1.0}, {"member": "Cl in place of Al", "note": "In r²SCAN, PBEsol and RPBE, on the faces, the cell without the guest is magnetic, and the guest can change its moments.", "r²SCAN": -2.89, "PBEsol": -2.43, "RPBE": -2.91}, {"member": "Ti in place of Al", "note": "In r²SCAN, PBEsol and RPBE, on the faces, the cell without the guest is magnetic, and the guest can change its moments.", "r²SCAN": -0.04, "PBEsol": -0.03, "RPBE": -0.02}, {"member": "Mn in place of Al", "note": "In r²SCAN, PBEsol and RPBE, on the faces, the cell without the guest is magnetic, which may be an artefact.", "r²SCAN": -0.02, "PBEsol": 0.21, "RPBE": 0.05}, {"member": "Co in place of Al", "note": "In r²SCAN, PBEsol and RPBE, on the faces, the cell without the guest is magnetic, which may be an artefact.", "r²SCAN": 0.24, "PBEsol": 0.45, "RPBE": 0.28}, {"member": "Cu in place of Al", "note": "In r²SCAN, PBEsol and RPBE, on the faces, the cell without the guest is magnetic, and the guest can change its moments.", "r²SCAN": 0.17, "PBEsol": 0.28, "RPBE": 0.13}, {"member": "Zn in place of Al", "note": "In r²SCAN, PBEsol and RPBE, on the faces, the cell without the guest is magnetic, and the guest can change its moments.", "r²SCAN": -0.17, "PBEsol": -0.06, "RPBE": -0.19}, {"member": "Mo in place of Al", "note": "In r²SCAN, PBEsol and RPBE, on the faces, the cell without the guest is magnetic, and the guest can change its moments.", "r²SCAN": -0.19, "PBEsol": -0.18, "RPBE": -0.16}, {"member": "Ru in place of Al", "note": "In r²SCAN, PBEsol and RPBE, on the faces, the cell without the guest is magnetic, and the guest can change its moments.", "r²SCAN": 0.49, "PBEsol": 0.75, "RPBE": 0.69}, {"member": "Ag in place of Al", "note": "In r²SCAN, PBEsol and RPBE, on the faces, the cell without the guest is magnetic, and the guest can change its moments.", "r²SCAN": -0.23, "PBEsol": 0.01, "RPBE": -0.28}, {"member": "Sn in place of Al", "note": "In r²SCAN, PBEsol and RPBE, on the faces, the cell without the guest is magnetic, and the guest can change its moments.", "r²SCAN": -1.06, "PBEsol": -0.94, "RPBE": -1.06}, {"member": "Ta in place of Al", "note": "In r²SCAN, PBEsol and RPBE, on the faces, the cell without the guest is magnetic, and the guest can change its moments.", "r²SCAN": -0.13, "PBEsol": -0.12, "RPBE": -0.11}, {"member": "W in place of Al", "note": "In r²SCAN, PBEsol and RPBE, on the faces, the cell without the guest is magnetic, and the guest can change its moments.", "r²SCAN": -0.23, "PBEsol": -0.21, "RPBE": -0.19}], "agreement": {"margin": 0.05, "PBEsol against r²SCAN": {"on_each_member's_sign": {"agree": 12, "disagree": 0, "too_close_to_tell": 4}, "on_each_pair's_order": {"agree": 105, "disagree": 2, "too_close_to_tell": 13}, "mean_difference": 0.138, "mean_absolute_difference_as_percent_of_the_mean_size": 29.5, "mean_absolute_difference_in_changes_between_members_as_percent_of_their_mean_size": 18.0}, "RPBE against r²SCAN": {"on_each_member's_sign": {"agree": 13, "disagree": 0, "too_close_to_tell": 3}, "on_each_pair's_order": {"agree": 108, "disagree": 0, "too_close_to_tell": 12}, "mean_difference": 0.0263, "mean_absolute_difference_as_percent_of_the_mean_size": 9.1, "mean_absolute_difference_in_changes_between_members_as_percent_of_their_mean_size": 8.2}}}]}